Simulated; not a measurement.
{"formula": "MgP2O6", "space_group": "C2/c", "property": "Seebeck coefficient against doping and temperature", "of": {"carriers": "electrons"}, "method": {"name": "Boltzmann equation at a constant relaxation time, on r²SCAN's bands with spin–orbit coupling", "program": "The DFT code and BoltzTraP2 26.3.1", "known_error": "In our only tests with gaps over 1 eV in r²SCAN, on three oxides and TiCoSb, whose gaps reach 2.2 eV, it fell short of all 14 measured coefficients, typically by a third."}, "notes": ["BoltzTraP2 interpolated the bands from 137 k-points that symmetry leaves distinct, and misses further points near the edges by about 1 meV.", "Each mass is that of one parabolic band with as many electrons and the same conductivity or Seebeck coefficient.", "The values without an axis are for grains of all orientations side by side. In so low a symmetry the axes are the conductivity's principal ones, which are found anew at each doping and temperature.", "While one sign of carrier conducts, the coefficient depends on how the relaxation time changes with energy, and not on its length. The second set of values has scattering in proportion to the density of states, which in doped crystals missed measurements by more, nearly always falling short, and sometimes had the wrong sign.", "The highest power factor is sought among the dopings of 10¹⁷ to 10²¹ per cm³ that give the coefficient the carriers' own sign, and leave the Fermi level within 0.5 eV of the gap.", "Doping only moves the Fermi level in the static crystal's bands, which is crude at 10²¹ per cm³. Phonon drag and polarons are left out, and whether the crystal can be so doped or so heated isn't calculated.", "The remaining notes are on the crystal's structure and ground state.", "The gap in r²SCAN is typically 20 to 30% too narrow, by our tests."], "caution": "Some of these results are doubtful; see the notes after them.", "values": {"net_doping_per_cm3": [1e+18, 1e+19, 1e+20, 1e+21], "seebeck_coefficient_microvolt_per_K": {"300 K": [-408, -217, -70, null], "600 K": [-498, -302, -127, null], "900 K": [-551, -354, -170, null]}, "seebeck_coefficient_with_scattering_by_density_of_states_microvolt_per_K": {"300 K": [-359, -174, -45, null], "600 K": [-450, -256, -90, null], "900 K": [-502, -306, -127, null]}, "seebeck_coefficient_by_axis_microvolt_per_K": {"best conducting": {"300 K": [-408, -217, -69, null], "600 K": [-497, -302, -126, null], "900 K": [-551, -354, -170, null]}, "second": {"300 K": [-408, -217, -70, null], "600 K": [-498, -302, -127, null], "900 K": [-551, -354, -170, null]}, "third": {"300 K": [-408, -217, -70, null], "600 K": [-498, -302, -127, null], "900 K": [-551, -354, -170, null]}}, "conductivity_over_relaxation_time_1e18_per_ohm_m_s": {"300 K": [0.054, 0.54, 5.2, null], "600 K": [0.053, 0.53, 5.1, null], "900 K": [0.052, 0.52, 5.0, null]}, "conductivity_over_relaxation_time_by_axis_1e18_per_ohm_m_s": {"best conducting": {"300 K": [0.058, 0.58, 5.6, null], "600 K": [0.057, 0.57, 5.5, null], "900 K": [0.055, 0.55, 5.4, null]}, "second": {"300 K": [0.055, 0.55, 5.3, null], "600 K": [0.054, 0.54, 5.3, null], "900 K": [0.053, 0.53, 5.2, null]}, "third": {"300 K": [0.049, 0.49, 4.8, null], "600 K": [0.048, 0.48, 4.7, null], "900 K": [0.047, 0.47, 4.6, null]}}, "fermi_level_above_the_conduction_band_bottom_eV": {"300 K": [-0.06, 0.01, 0.15, null], "600 K": [-0.17, -0.04, 0.13, null], "900 K": [-0.3, -0.12, 0.1, null]}, "conductivity_mass_in_electron_masses": {"300 K": [0.52, 0.52, 0.54, null], "600 K": [0.53, 0.53, 0.55, null], "900 K": [0.55, 0.55, 0.56, null]}, "seebeck_mass_in_electron_masses": {"300 K": [0.51, 0.52, 0.52, null], "600 K": [0.52, 0.52, 0.52, null], "900 K": [0.52, 0.52, 0.53, null]}, "highest_power_factor_over_relaxation_time_1e10_W_per_m_K2_s": {"300 K": 3.0, "600 K": 8.3, "900 K": 15}, "doping_at_that_power_factor_per_cm3": {"300 K": 3e+19, "600 K": 9e+19, "900 K": 2e+20}, "seebeck_coefficient_at_that_power_factor_microvolt_per_K": {"300 K": -130, "600 K": -132, "900 K": -131}, "gap_of_these_bands_eV": 6.55}, "structure": {"cell": {"a": 11.749, "b": 8.261, "c": 9.982, "beta": 119.04}, "sites": [["Mg", "4c", 0.25, 0.25, 0], ["Mg", "4e", 0, 0.5526, 0.25], ["P", "8f", 0.0088, 0.2383, 0.4768], ["P", "8f", 0.1972, 0.0096, 0.6967], ["O", "8f", 0.0289, 0.3809, 0.4033], ["O", "8f", 0.0493, 0.2588, 0.9185], ["O", "8f", 0.0759, 0.1072, 0.1517], ["O", "8f", 0.1444, 0.146, 0.5665], ["O", "8f", 0.2016, 0.4191, 0.8246], ["O", "8f", 0.2333, 0.0795, 0.8474]], "relaxed_in": "r²SCAN", "starting_structure": "a calculated one from the Materials Project"}, "ground_state": {"method": "r²SCAN", "program": "dft", "energy_above_hull_meV_per_atom": 0, "magnetic_order": "none"}, "notes_on_the_results": {"notes": ["The bands have a gap of 6.55 eV, against a gap of 6.55 eV without spin–orbit coupling.", "Within 0.3 eV of their bottom, the conduction bands have minima at Γ (one valley).", "A null Seebeck coefficient at one doping is where the Fermi level would lie over 0.5 eV beyond the gap, which wasn't calculated."]}, "run_times": {"this_property": ["r²SCAN+SOC single point with band energies, 3 runs (36 atoms, 30 k-points): from 37 s (bands at 26 k-points) to 2.0 min (bands at 118 k-points) on 16 vCPUs, summing to 3.3 min.", "BoltzTraP2, band interpolation and Boltzmann transport (36 atoms, 19 bands, 137 irreducible k-points): 4 s on 4 vCPUs (AMD EPYC).", "BoltzTraP2, band interpolation and search for valleys (36 atoms, 19 bands, 137 irreducible k-points): 2 s on 4 vCPUs (AMD EPYC).", "Together these used 53 vCPU-minutes."]}}